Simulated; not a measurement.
{"material": "amorphous SiO₂/largely crystalline HfO₂ with an oxide layer of 75% Be and 25% Tb", "family": "dipole layers between amorphous silica and largely crystalline hafnia", "design": {"dopant": "Be", "codopant": "Tb", "share": 25}, "added_cations_1e14_per_cm2": {"Be": 5.44, "Tb": 1.81}, "method": "Learned potentials made this structure. NEP89 quenched the two films, and PET-MAD relaxed them, and then, with every mass set to 25 u, melted the middle of the stack at 5000 K, held it at 3200 K for 4.5 ps, cooled it to 1400 K in 9 ps and then to 100 K, and relaxed it. r²SCAN in our DFT code at 500 eV (PAW, Γ point, dipole correction) then relaxed it for up to 12 steps, towards 0.12 eV/Å. Atoms tagged 0 stayed where the potentials put them, and those tagged 2 moved as one body. The undoped stacks' and crystalline oxides' values were calculated beforehand in our DFT code, with the same PAW files. A threshold shift is the vacuum step of a blank, which is the same stack with a layer of HfO₂, less this stack's. The learned potential is poor for open 4f shells, so it melted Y in place of Tb, and only the DFT relaxation tells the two apart. There Tb is trivalent, with its 4f electrons held in the core, so their levels are left out of the gap.", "check_against_measurements": "This method missed its check: for six elements, differences between mean shifts were 0.32 V off, where 0.25 was allowed and predicting no change gives 0.44. That supports a large change's direction, and not its size. The other quantities are unchecked. No measured shift was compared for Be. No measured shift was compared for Tb.", "limits": "There is no silicon channel, gate metal or fixed charge, and the layer was put at the interface by hand. The potentials have no explicit long-range electrostatics. PET-MAD's energies favour large dipoles more than r²SCAN's do, so it probably exaggerates differences between layers. The slab's free faces can set its gap. The melt's height is fixed by an assumed volume for each oxide, which the added thickness mostly repeats.", "note": "This is one small glass. Its step scatters from glass to glass by 0.6 to 1.2 V, depending on the layer, so only the mean of many is a prediction. A state's shares are as our DFT code divides it among the atoms, and another division would give other shares.", "caution": "Some of these results are doubtful; see the notes after them.", "zero_of_the_shifts": "The blank only adds HfO₂ to HfO₂, which should shift nothing, yet its vacuum step lies 0.26 ± 0.05 V from that of the stack with no layer, for an unknown cause. So the zero of these shifts is unsure by about that much, and those from the blank were mostly more negative than the measured ones. This layer's mean shift is negative from the blank and positive from the stack with no layer, so the calculation doesn't show which way it moves a threshold.", "threshold_shift_of_all_cells_V": {"mean": -0.131, "standard_error": 0.073, "cells": 128, "mean_from_the_stack_with_no_layer": 0.133}, "r2SCAN": {"vacuum_step_hafnia_less_silica_eV": -2.371, "slab_gap_eV": 3.937, "highest_filled_state_shares": {"O": 0.93, "Si": 0.0, "Hf": 0.04, "Be": 0.02, "Tb": 0.0}, "lowest_empty_state_shares": {"O": 0.39, "Si": 0.0, "Hf": 0.61, "Be": 0.0, "Tb": 0.0}, "threshold_shift_V": 0.427, "largest_force_left_eV_per_angstrom": 0.132, "dopants": {"Be": {"effective_coordination_number": 3.24, "oxygen_bond_angstrom": 1.583, "share_of_its_oxygens_on_Si": 0.71, "share_of_its_oxygens_on_Hf": 0.21}, "Tb": {"effective_coordination_number": 5.85, "oxygen_bond_angstrom": 2.304, "share_of_its_oxygens_on_Si": 0.5, "share_of_its_oxygens_on_Hf": 0.58}}, "Si_O_Si_bridges": 41, "oxygens_on_one_Si": 14, "O_O_bonds": 0}, "structure_from_the_learned_potentials": {"cell_angstrom": [10.5, 10.5, 28.0], "elements": "O O O O O Si Si O Si Si Si Si O O O O O O Si O O O Si O Si Si O Si Si O O O O O O Si O O O O Si O O O O Si Si Si O O O Si Si Si O O O O O O O Si O O O Si O O Si Si O O Hf Hf O Hf Hf O Hf O O O O O Hf O O O O Hf O O Hf Hf Hf Hf Hf O Hf O O Hf Hf O O O O O O O O Hf O O Hf O Hf O O O O O Hf O O Hf O O O O O Hf O O O O Hf O Hf O O O Hf O O Be O Be Be O Tb O O Be O Be Be O O Tb O", "tags": "11100010101011010011110001001100010111001110101101010011110111000111000021212112221112111112212111112221211122222222222121111112212221112112122211111111111111111", "positions_angstrom": [[7.183, 0.683, 9.818], [1.307, 7.847, 9.809], [5.729, 8.749, 12.614], [3.056, 2.138, 5.374], [9.836, 2.84, 7.667], [6.588, 8.017, 8.624], [9.326, 6.926, 12.134], [6.633, 6.939, 7.42], [2.839, 8.263, 9.472], [5.746, 5.693, 6.932], [5.206, 5.568, 13.383], [9.728, 3.36, 6.113], [9.187, 9.769, 10.608], [4.149, 2.313, 13.866], [7.892, 8.933, 8.469], [2.479, 2.117, 11.722], [4.562, 0.267, 6.542], [6.863, 2.815, 7.607], [6.313, 7.5, 11.7], [5.116, 4.025, 15.552], [6.622, 4.732, 13.549], [6.497, 7.568, 10.136], [1.737, 2.535, 6.208], [1.404, 1.349, 7.284], [3.181, 6.99, 6.787], [0.755, 6.348, 10.069], [0.522, 5.616, 8.616], [4.098, 9.515, 7.408], [9.851, 9.877, 12.095], [3.285, 10.47, 12.964], [2.936, 9.624, 8.56], [5.341, 8.984, 8.297], [10.031, 4.957, 6.238], [0.807, 0.126, 11.858], [1.696, 6.51, 6.386], [0.953, 1.664, 11.294], [3.616, 8.497, 10.837], [1.094, 4.127, 13.359], [3.284, 7.019, 8.422], [5.412, 4.876, 8.293], [3.768, 1.469, 12.5], [0.729, 1.678, 9.703], [5.354, 6.244, 11.922], [1.871, 3.975, 6.977], [3.653, 5.028, 13.267], [6.883, 3.196, 6.012], [2.042, 5.386, 12.916], [3.883, 2.924, 15.374], [3.531, 8.483, 6.286], [10.24, 2.584, 11.881], [0.426, 2.668, 5.252], [5.09, 8.336, 14.112], [5.512, 3.273, 8.407], [0.095, 1.511, 8.24], [9.742, 6.534, 10.631], [9.361, 5.482, 12.932], [1.661, 5.647, 11.286], [4.301, 1.759, 16.501], [6.562, 4.777, 5.883], [5.084, 1.186, 11.625], [7.466, 2.206, 12.023], [8.417, 10.239, 9.267], [9.449, 0.382, 8.142], [4.343, 6.039, 6.207], [8.344, 2.953, 5.405], [6.458, 1.732, 10.88], [5.756, 2.882, 9.94], [3.576, 8.146, 13.546], [0.892, 5.282, 7.078], [4.426, 1.811, 6.165], [4.299, 2.592, 7.588], [5.72, 2.302, 5.317], [7.211, 1.61, 22.318], [0.171, 2.626, 18.582], [1.958, 0.466, 22.737], [0.24, 7.852, 18.577], [3.711, 1.617, 22.317], [5.457, 8.949, 18.938], [5.553, 10.432, 16.974], [1.956, 5.72, 22.745], [0.208, 2.87, 20.739], [8.958, 8.16, 22.686], [5.383, 9.47, 15.199], [0.272, 6.407, 17.055], [3.792, 2.338, 18.654], [5.463, 0.466, 22.74], [5.464, 6.788, 14.516], [2.512, 3.745, 15.697], [3.682, 4.086, 17.828], [7.22, 2.585, 18.633], [10.451, 1.31, 16.812], [0.206, 5.395, 20.93], [3.706, 6.87, 22.315], [1.694, 10.416, 16.77], [8.959, 9.528, 21.208], [5.404, 5.07, 17.306], [7.339, 7.996, 18.656], [7.269, 3.865, 17.096], [8.948, 5.326, 17.292], [7.29, 1.282, 16.706], [8.956, 5.718, 22.748], [0.208, 1.613, 22.318], [5.46, 9.531, 21.212], [0.127, 3.93, 16.994], [5.458, 5.722, 22.744], [1.852, 9.27, 19.024], [8.394, 5.267, 15.374], [2.013, 1.493, 18.315], [7.211, 0.145, 20.92], [5.458, 2.908, 22.692], [8.959, 2.905, 22.7], [1.958, 9.534, 21.209], [1.955, 8.161, 22.681], [0.208, 8.121, 20.728], [7.209, 6.867, 22.317], [0.208, 0.148, 20.922], [8.958, 4.277, 21.225], [7.218, 2.868, 20.739], [5.455, 8.162, 22.687], [9.083, 0.353, 13.102], [3.709, 8.122, 20.729], [1.88, 9.169, 15.068], [1.954, 5.215, 17.475], [1.961, 1.075, 15.091], [10.072, 8.315, 12.594], [8.921, 0.06, 17.412], [0.028, 9.264, 17.076], [7.213, 8.117, 20.73], [3.707, 5.394, 20.932], [5.704, 4.02, 19.103], [3.712, 0.148, 20.924], [5.458, 4.282, 21.222], [1.96, 2.908, 22.692], [7.313, 9.287, 17.109], [8.931, 1.439, 18.875], [6.866, 6.41, 17.581], [0.207, 6.869, 22.314], [9.005, 6.785, 18.789], [3.538, 8.129, 18.584], [8.957, 0.461, 22.738], [8.968, 9.306, 19.09], [7.21, 5.394, 20.931], [1.956, 4.281, 21.221], [3.71, 2.87, 20.735], [7.758, 7.256, 12.384], [8.878, 1.877, 12.67], [3.612, 9.71, 17.261], [3.689, 9.055, 12.222], [8.083, 5.425, 13.886], [9.159, 2.987, 13.973], [7.242, 3.139, 14.989], [5.537, 1.288, 18.714], [8.975, 3.993, 19.027], [2.201, 7.897, 14.255], [1.977, 6.75, 18.856], [2.321, 10.371, 14.201], [10.085, 3.937, 12.851], [1.612, 4.068, 19.102], [1.59, 6.606, 13.85], [0.608, 2.777, 15.084], [3.952, 6.561, 17.317]]}, "structure_after_r2SCAN": {"cell_angstrom": [10.5, 10.5, 28.0], "elements": "O O O O O Si Si O Si Si Si Si O O O O O O Si O O O Si O Si Si O Si Si O O O O O O Si O O O O Si O O O O Si Si Si O O O Si Si Si O O O O O O O Si O O O Si O O Si Si O O Hf Hf O Hf Hf O Hf O O O O O Hf O O O O Hf O O Hf Hf Hf Hf Hf O Hf O O Hf Hf O O O O O O O O Hf O O Hf O Hf O O O O O Hf O O Hf O O O O O Hf O O O O Hf O Hf O O O Hf O O Be O Be Be O Tb O O Be O Be Be O O Tb O", "tags": "11100010101011010011110001001100010111001110101101010011110111000111000021212112221112111112212111112221211122222222222121111112212221112112122211111111111111111", "positions_angstrom": [[7.14, 0.676, 9.704], [1.248, 7.843, 9.816], [5.492, 8.435, 12.558], [3.056, 2.138, 5.374], [9.836, 2.84, 7.667], [6.588, 8.017, 8.624], [9.082, 6.695, 12.04], [6.633, 6.939, 7.42], [2.786, 8.232, 9.425], [5.746, 5.693, 6.932], [4.929, 5.204, 13.122], [9.728, 3.36, 6.113], [9.062, 9.754, 10.637], [4.134, 1.91, 13.649], [7.892, 8.933, 8.469], [2.287, 1.864, 11.742], [4.562, 0.267, 6.542], [6.863, 2.815, 7.607], [6.102, 7.233, 11.604], [4.743, 3.648, 15.22], [6.328, 4.35, 13.255], [6.496, 7.498, 10.111], [1.737, 2.535, 6.208], [1.404, 1.349, 7.284], [3.181, 6.99, 6.787], [0.633, 6.358, 10.05], [0.522, 5.616, 8.616], [4.098, 9.515, 7.408], [9.684, 9.665, 12.134], [3.189, 10.141, 12.785], [2.936, 9.624, 8.56], [5.341, 8.984, 8.297], [10.031, 4.957, 6.238], [0.667, -0.12, 11.92], [1.696, 6.51, 6.386], [0.779, 1.406, 11.296], [3.653, 8.331, 10.728], [0.799, 3.833, 13.153], [3.284, 7.019, 8.422], [5.412, 4.876, 8.293], [3.626, 1.125, 12.293], [0.704, 1.554, 9.714], [5.128, 5.974, 11.702], [1.871, 3.975, 6.977], [3.393, 4.655, 12.991], [6.883, 3.196, 6.012], [1.786, 5.086, 12.826], [3.555, 2.476, 15.112], [3.531, 8.483, 6.286], [9.972, 2.231, 11.828], [0.426, 2.668, 5.252], [4.812, 7.905, 14.005], [5.512, 3.273, 8.407], [0.095, 1.511, 8.24], [9.582, 6.533, 10.522], [9.094, 5.176, 12.67], [1.437, 5.582, 11.266], [4.068, 1.415, 16.275], [6.562, 4.777, 5.883], [4.842, 0.92, 11.272], [7.13, 1.798, 12.121], [8.402, 10.238, 9.238], [9.449, 0.382, 8.142], [4.343, 6.039, 6.207], [8.344, 2.953, 5.405], [6.277, 1.558, 10.774], [5.737, 2.862, 9.952], [3.324, 7.772, 13.364], [0.892, 5.282, 7.078], [4.426, 1.811, 6.165], [4.299, 2.592, 7.588], [5.72, 2.302, 5.317], [6.879, 1.07, 21.964], [-0.174, 2.125, 18.239], [1.626, -0.074, 22.383], [-0.049, 7.336, 18.209], [3.378, 1.076, 21.963], [5.18, 8.514, 18.627], [5.29, 9.936, 16.828], [1.623, 5.18, 22.391], [-0.125, 2.33, 20.384], [8.626, 7.62, 22.332], [5.067, 9.056, 15.046], [-0.082, 5.911, 16.71], [3.514, 1.96, 18.288], [5.13, -0.074, 22.386], [5.186, 6.352, 14.32], [2.174, 3.307, 15.38], [3.337, 3.77, 17.524], [6.926, 2.112, 18.224], [10.159, 0.802, 16.46], [-0.127, 4.855, 20.576], [3.373, 6.33, 21.961], [1.401, 9.97, 16.525], [8.626, 8.987, 20.854], [5.093, 4.638, 16.95], [7.058, 7.475, 18.333], [6.983, 3.353, 16.617], [8.567, 4.889, 16.908], [6.952, 0.754, 16.438], [8.623, 5.178, 22.394], [-0.125, 1.073, 21.964], [5.127, 8.991, 20.858], [-0.219, 3.418, 16.619], [5.125, 5.182, 22.39], [1.511, 8.788, 18.684], [8.067, 5.262, 15.096], [1.715, 1.076, 17.984], [6.878, -0.395, 20.566], [5.125, 2.368, 22.338], [8.627, 2.364, 22.346], [1.625, 8.994, 20.854], [1.622, 7.621, 22.327], [-0.125, 7.581, 20.374], [6.876, 6.327, 21.963], [-0.125, -0.392, 20.568], [8.625, 3.737, 20.871], [6.885, 2.328, 20.385], [5.122, 7.622, 22.333], [8.957, 0.133, 13.194], [3.376, 7.582, 20.375], [1.562, 8.869, 14.75], [1.512, 4.652, 17.052], [1.903, 0.758, 14.879], [9.792, 8.085, 12.582], [8.62, -0.469, 17.067], [-0.256, 8.768, 16.743], [6.88, 7.577, 20.376], [3.375, 4.854, 20.578], [5.365, 3.479, 18.717], [3.379, -0.392, 20.57], [5.126, 3.742, 20.868], [1.628, 2.367, 22.338], [7.026, 8.749, 16.788], [8.618, 0.916, 18.519], [6.623, 5.828, 17.388], [-0.126, 6.329, 21.96], [8.728, 6.295, 18.477], [3.254, 7.664, 18.241], [8.624, -0.079, 22.384], [8.663, 8.801, 18.749], [6.878, 4.854, 20.577], [1.623, 3.74, 20.867], [3.378, 2.33, 20.381], [7.502, 6.918, 12.372], [8.653, 1.609, 12.632], [3.301, 9.298, 16.996], [3.676, 8.763, 12.134], [7.755, 5.128, 13.631], [8.785, 2.79, 13.824], [6.676, 2.517, 14.478], [5.213, 0.824, 18.464], [8.619, 3.458, 18.679], [1.952, 7.559, 14.075], [1.727, 6.268, 18.354], [2.154, 10.054, 13.963], [9.781, 3.716, 12.723], [1.23, 3.586, 18.743], [1.411, 6.188, 13.928], [0.276, 2.252, 14.753], [3.934, 6.282, 16.996]]}, "notes_on_the_results": {"known_limit": "Where our DFT code holds a lanthanide's 4f shell in the core, it uses pslibrary's PAW files with an added f projector. That projector was set by agreement with VASP, so a repeat in VASP isn't wholly independent. "}, "run_times": ["melt and quench of 2 cells with the learned potential PET-MAD, 64 runs (161 atoms): 2,638 to 6,477 s each on 4 vCPUs (AMD EPYC, Intel Xeon).", "r²SCAN relaxation in our DFT code, 128 runs (161 atoms): 132 to 972 s each on 16 vCPUs (AMD EPYC, Intel Xeon).", "HSE06 single point in our DFT code, 4 runs (161 atoms): 801 to 875 s each on 16 vCPUs (AMD EPYC, Intel Xeon)."]}